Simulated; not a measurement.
{"formula": "Ba3Ti3O6(BO3)2", "space_group": "P-62m", "property": "vacancy", "of": {"defect": "Ba vacancy", "charge": 0}, "method": {"name": "r²SCAN supercell, relaxed in a fixed cell", "program": "dft", "known_error": "In 25 pure metals the vacancy's energy was 0.3 eV from the measured one on average and up to 1.1 eV off, and five vacancies other than O's in compounds with a gap were 0.2 to 1.1 eV too low; no alloy or metallic compound was checked, and of magnetic compounds only two oxides, whose O vacancies were 0.3 and 0.9 eV too high."}, "notes": ["It is in a supercell of 120 atoms that repeats every 11.6 Å.", "In the compound the chemical potential of Ba is at most its element's, and wherever it is lower, the vacancy costs less by as much.", "Only the neutral defect was calculated, though in a crystal with a gap a charged one may cost less.", "The remaining notes are on the crystal's structure and ground state.", "The gap in r²SCAN is typically 20 to 30% too narrow, by our tests."], "caution": "Some of these results are doubtful; see the notes after them.", "structure": {"cell": {"a": 8.8, "c": 3.814}, "sites": [["Ba", "3f", 0.4041, 0, 0], ["Ti", "3g", 0.7657, 0, 0.5], ["B", "2d", "1/3", "2/3", 0.5], ["O", "3f", 0.7363, 0, 0], ["O", "3g", 0.1855, 0, 0.5], ["O", "6k", 0.1858, 0.6813, 0.5]], "relaxed_in": "r²SCAN", "starting_structure": "a measured one from the Crystallography Open Database"}, "values": {"formation_energy_with_its_atom_put_in_its_element_eV": 9.05, "element_as": "bcc Ba (space group Im-3m)", "change_of_net_moment_muB": 0.0}, "ground_state": {"method": "r²SCAN", "program": "dft", "energy_above_hull_meV_per_atom": 14, "magnetic_order": "none"}, "notes_on_the_results": {"notes": ["With no atom moved, it would take 10.45 eV in a run without spin, and perhaps far less with spin.", "Relaxing moves the nearest atoms: 13 O by between 1.09 Å inwards and 0.26 Å outwards. The distances that shorten by 0.4 Å or more, to under 3.6 Å, are 1 O–O from 2.71 to 1.45 Å, 1 B–O from 3.80 to 2.43 Å, 1 O–O from 4.49 to 2.84 Å, 1 B–O from 4.05 to 3.36 Å, 2 O–O from 3.82 to 3.24 Å and 2 O–O from 3.81 to 3.38 Å.", "The crystal's gap in r²SCAN is 2.64 eV, and the vacancy leaves no level deep in it, and no free electrons or holes.", "The vacancy is set against the supercell relaxed without it, which lies 0.13 eV under the undistorted crystal. A learned potential (PET-OMat) gave DFT its first guess. It finds the crystal itself ready to distort, as DFT does, so it didn't look for other minima, and one may be lower. Four further starting structures for DFT had a new bond between two of the vacancy's anions. One of those gave the lowest form. Its lead over the other forms may include the crystal's own gain. Also relaxed: the same site from its first guess, 0.19 eV higher (its largest move is O's 0.20 Å); the same site from a starting structure with bonded anions, 0.30 eV higher (its largest move is O's 0.25 Å); the same site from a starting structure with bonded anions, 0.40 eV higher (its largest move is O's 1.49 Å and its shortest new contact is O–O at 1.49 Å); the same site from a starting structure with bonded anions, 1.11 eV higher."]}, "run_times": {"this_property": ["The learned potential PET-OMat, relaxations of a supercell with a vacancy (119 atoms, 1 defect position): 3.9 min on 16 vCPUs (AMD EPYC).", "r²SCAN relaxation in a fixed cell, 8 runs (4 k-points): from 20 s (119 atoms, 6 steps) to 2.5 min (119 atoms, 14 steps) on 16 vCPUs, summing to 11 min.", "r²SCAN single point, 15 runs: from 24 s (119 atoms, 4 k-points, spin-polarised) to 3.2 min (119 atoms, 3×3×3 k-mesh) on 16 vCPUs, summing to 16 min.", "r²SCAN single point, 2 runs (20 atoms): 9 s (24 k-points) and 32 s (162 k-points) on 4 vCPUs (Intel Xeon).", "Together these used 8.3 vCPU-hours.", "Its runs, timed or not, include those on the perfect crystal, but not any shared ones behind its element's energy."]}}